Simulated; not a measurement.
{"material": "amorphous HfO₂", "defect": "Si in place of O", "method": "These results are calculated by density functional theory, in the hybrid HSE06 unless a key names another functional. The film is modelled by 6 periodic cells, with no surface, which were chosen from 12 for a low energy and a wide gap. First the learned potential PET-MAD-S 1.6 quenched them from the melt at about 70 K/ps, with springs to keep hot anions from pairing. r²SCAN then aged each by keeping whichever of over 100 local disturbances lowered it, and r²SCAN+rVV10 relaxed it to zero stress. Plain r²SCAN then relaxed its atoms once more. Each site is a random O atom of a cell. The film only relaxes about the defect, and isn't melted or annealed with it, so an impurity that was there during growth may be bonded otherwise. Our plane-wave PAW DFT code relaxed each charge at fixed volume and spin, first in r²SCAN (500 eV) from distorted starts and from the neighbouring charges' structures, and then in HSE06 (450 eV) from the best of those, at Γ. Spin–orbit coupling and zero-point motion are left out. Charged cells have Kumagai and Oba's correction, and vertical levels that of Gake et al., both in our own code, with the film's dielectric constants from perturbation theory in r²SCAN, at Γ in one to three of its cells.", "known_error": "In our tests, mostly on vacancies, H and main-group guests in oxides and nitrides, a site's thermodynamic level in HSE06 moved by 0.05 eV in VASP at the same structures (root mean square), by 0.2 in a cell four times as large, and by 0.2 with 60% more starts, which moved a mean of six sites by 0.1. Most hardly moved, and a few by 1 eV or more. Those starts moved HSE06's vertical levels by 0.4 eV, and formation energies in both HSE06 and r²SCAN by 0.2, apart from two sites in Si₃N₄. Where we compared them, HSE06's gaps of such cells lay from about 1.5 eV under measured ones (SiO₂ and AlN) to about 1 over (Nb₂O₅), so whether a level near an edge is in a real film's gap isn't settled.", "check_against_measurements": "In HSE06, eleven vertical levels in amorphous oxides were 0.9 eV from measured absorption, photoemission and detrapping energies (root mean square), which misses our bar of 0.6, though an absorption also has the attraction that these leave out. The error in a change was 1.2 eV, against 2.1 for predicting none. HSE06's thermodynamic levels in two silicate glasses failed against redox potentials in melts: under 80% of pairs were in order, and changes were worse than predicting none. A melt compensates each charge and these cells don't, and the errors follow the defect's charge, by about 1 eV for each unit.", "definitions": "A level is the Fermi level at which two relaxed charges are equal in energy, whatever barrier lies between them. A vertical level keeps the atoms of its first charge, and has no attraction between electron and hole. Each method's edges are its own highest filled and lowest empty levels of the same cell with nothing added. They can be tail states, and they and the film's own traps can lie on the miscoordinated atoms that a fast quench leaves. U is the level at which a charge gains an electron less that at which it loses one. It is given only at sites where every carrier is on or beside the defect, so its mean needn't be the difference of the mean levels. A carrier counts as spread if under about half of it lies in a sphere of 15 atoms' volume. So small a cell can't hold a shallow, hydrogen-like state. A state with no unpaired electron is spin-restricted. Each method has its own state of each charge, which is the lowest that it found, except that one with a spread carrier has to be 0.7 eV lower to count, and one with a carrier trapped elsewhere 0.5 eV. Charges that weren't tried can be lower, as the film itself can trap further carriers. A bond is any contact within 0.45 Å of the covalent radii's sum that no third atom bridges at over 80°. Formation energies have the Fermi level at the method's own valence edge, and exchange atoms with Si and O₂ molecules. They leave out what the glass itself gained, where undoing the defect shows a gain. An atom's spin or share is that in its Voronoi cell.", "charges_tried": ["+2", "+1", "0", "−1", "−2"], "site": "3 of 6", "place_angstrom": [1.95, 1.58, 3.46], "bonds_of_the_O_that_was_there_in_r2scan": "Hf at 2.04, Hf at 2.10, Hf at 2.26 Å", "the_host_cells_atoms_by_number_of_bonds_in_r2scan": {"Hf": {"5": 1, "6": 13, "7": 21, "8": 1}, "O": {"2": 1, "3": 49, "4": 21, "5": 1}}, "structure_before_relaxing_made_from_the_r2scan_host": {"lattice_angstrom": [[10.938, -0.028, -0.03], [-0.025, 11.198, -0.152], [-0.032, -0.155, 10.97]], "positions_angstrom": {"Hf1": [6.68, 6.66, 3.52], "Hf2": [5.98, 1.16, 1.39], "Hf3": [10.53, 9.28, 6.73], "Hf4": [8.79, 0.35, 9.76], "Hf5": [5.12, 8.15, 1.07], "Hf6": [5.06, 5.29, 9.14], "Hf7": [2.03, 9.23, 1.51], "Hf8": [10.78, 1.2, 7.3], "Hf9": [0.88, 11.02, 4.26], "Hf10": [2.1, 4.07, 8.31], "Hf11": [7.64, 8.37, 9.2], "Hf12": [6.44, 10.15, 6.79], "Hf13": [2.28, 2.23, 1.56], "Hf14": [10.41, 8.07, 0.11], "Hf15": [1.04, 5.84, 5.53], "Hf16": [5.57, 2.1, 8.78], "Hf17": [10.15, 6.3, 8.27], "Hf18": [4.31, 5.18, 5.21], "Hf19": [4.87, 4.41, 1.29], "Hf20": [6.79, 6.37, 6.71], "Hf21": [10.22, 4.42, 2.96], "Hf22": [9.7, 7.99, 3.35], "Hf23": [2.2, 5.89, 10.92], "Hf24": [1.15, -0.02, 10.28], "Hf25": [4.48, 10.11, 9.85], "Hf26": [7.17, 3.62, 3.73], "Hf27": [3.73, 8.35, 4.34], "Hf28": [1.99, 2.65, 5.27], "Hf29": [8.8, 1.16, 4.87], "Hf30": [8.14, 5.59, 0.51], "Hf31": [3.17, 10.43, 6.83], "Hf32": [6.45, 10.24, 3.34], "Hf33": [9.12, 10.87, 1.59], "Hf34": [5.0, 1.33, 5.14], "Hf35": [8.44, 3.49, 8.12], "Hf36": [10.64, 3.07, 10.77], "O37": [4.13, 3.11, 4.81], "O38": [10.12, 0.3, 3.44], "O39": [2.72, 10.81, 8.86], "O40": [5.93, 8.7, 10.24], "O41": [3.45, 8.84, 10.97], "O42": [2.77, 8.72, 6.07], "O43": [6.44, 3.84, 8.11], "O44": [6.55, 6.6, 8.76], "O45": [6.88, 2.2, 5.1], "O46": [9.47, 10.98, 6.2], "O47": [2.85, 4.48, 1.15], "O48": [9.28, 4.02, 1.08], "O49": [10.67, 6.25, 3.95], "O50": [9.57, 6.83, 1.56], "O51": [7.49, 10.39, 8.51], "O52": [5.23, 0.78, 10.31], "O53": [7.72, 0.53, 11.42], "O54": [2.3, 9.81, 3.5], "O55": [0.19, 7.32, 6.65], "O56": [2.79, 6.46, 4.64], "O57": [10.61, 10.83, 8.56], "O58": [3.47, 7.97, 2.3], "O59": [5.57, 10.28, 1.34], "O60": [8.95, 9.64, -0.3], "O61": [5.37, 0.91, 7.2], "O62": [8.14, 7.46, 4.57], "O63": [7.1, 8.33, 7.02], "O64": [10.7, 9.17, 4.68], "O65": [1.09, 4.36, 10.06], "O66": [9.1, 3.02, 3.86], "O67": [0.47, 6.8, 9.77], "O68": [8.19, 9.33, 2.62], "O69": [4.89, 10.07, 5.2], "O70": [5.29, 7.09, 5.11], "O71": [1.27, 7.32, 1.15], "O72": [0.41, 4.92, 7.39], "O73": [1.51, 1.97, 10.61], "O74": [8.54, 5.43, 7.22], "O75": [4.37, 6.29, 0.14], "O76": [7.69, 0.67, 2.88], "O77": [10.01, 2.09, 9.04], "O78": [4.01, 3.38, 8.98], "O79": [9.32, 4.5, 9.63], "O80": [0.77, 4.07, 4.46], "O81": [5.13, 5.16, 3.13], "O82": [9.46, 8.28, 8.15], "O83": [4.26, 2.41, 1.27], "O84": [7.54, 1.86, 9.11], "O85": [6.68, 6.8, 1.4], "O86": [0.9, 9.48, -0.3], "O87": [7.26, 10.9, 5.1], "O88": [6.61, 5.03, 5.09], "O89": [9.15, 2.34, 6.62], "O90": [2.61, 4.49, 6.27], "O91": [5.66, 8.41, 3.12], "O92": [3.05, 0.81, 5.67], "O93": [2.23, 11.33, 0.97], "O94": [5.2, 0.71, 3.31], "O95": [0.23, 1.56, 5.35], "O96": [3.02, 5.78, 8.99], "O97": [1.09, 10.68, 6.47], "O98": [4.92, 5.58, 7.08], "O99": [10.31, 0.84, 0.31], "O100": [0.56, 3.38, 1.78], "O101": [10.72, 9.29, 1.93], "O102": [6.3, 4.62, -0.23], "O103": [8.11, 5.24, 2.87], "O104": [4.79, 9.66, 7.92], "O105": [6.48, 3.09, 1.97], "O106": [8.74, 6.89, 10.13], "O107": [1.59, 2.31, 7.4], "Si108": [1.95, 1.58, 3.46]}}, "gap_in_hse06_ev": 5.76, "gap_in_r2scan_ev": 4.62, "levels": [{"charges": "+2/+1", "above_valence_edge_in_hse06_ev": 4.04, "below_conduction_edge_in_hse06_ev": 1.72, "above_valence_edge_in_r2scan_ev": 3.11}, {"charges": "+1/0", "above_valence_edge_in_hse06_ev": 3.71, "below_conduction_edge_in_hse06_ev": 2.05, "above_valence_edge_in_r2scan_ev": 2.93}, {"charges": "0/−1", "above_valence_edge_in_hse06_ev": 4.61, "below_conduction_edge_in_hse06_ev": 1.14, "above_valence_edge_in_r2scan_ev": 3.74}, {"charges": "−1/−2", "above_valence_edge_in_hse06_ev": 4.71, "below_conduction_edge_in_hse06_ev": 1.05, "above_valence_edge_in_r2scan_ev": 3.91}, {"charges": "+2/0", "above_valence_edge_in_hse06_ev": 3.87, "below_conduction_edge_in_hse06_ev": 1.89, "above_valence_edge_in_r2scan_ev": 3.02}], "vertical_levels": [{"from_charge": "+1", "to_charge": "+2", "above_valence_edge_in_hse06_ev": 2.36, "below_conduction_edge_in_hse06_ev": 3.4}, {"from_charge": "+1", "to_charge": "0", "above_valence_edge_in_hse06_ev": 4.66, "below_conduction_edge_in_hse06_ev": 1.1}, {"from_charge": "0", "to_charge": "+1", "above_valence_edge_in_hse06_ev": 2.8, "below_conduction_edge_in_hse06_ev": 2.96}, {"from_charge": "−1", "to_charge": "0", "above_valence_edge_in_hse06_ev": 3.39, "below_conduction_edge_in_hse06_ev": 2.37}, {"from_charge": "−1", "to_charge": "−2", "above_valence_edge_in_hse06_ev": 5.68, "below_conduction_edge_in_hse06_ev": 0.08}, {"from_charge": "−2", "to_charge": "−1", "above_valence_edge_in_hse06_ev": 3.56, "below_conduction_edge_in_hse06_ev": 2.2}], "u_by_charge_in_hse06_ev": {"+1": -0.33, "0": 0.91, "−1": 0.1}, "states_in_hse06": [{"charge": "+2", "unpaired_electrons": 0, "carriers": "on or beside the defect", "lowest_of_the_charges_tried_at_fermi_levels": "below 3.87 eV", "formation_energy_in_r2scan_ev": 1.95, "correction_included_in_hse06_ev": 0.42, "bonds_of_the_added_Si": "O at 1.74, O at 1.75, Hf at 3.14, Hf at 3.31 Å", "new_bonds_between_anions": ["O93–Si108 at 1.75 Å", "O100–Si108 at 1.74 Å"], "other_minima": [{"uncorrected_energy_over_this_in_hse06_ev": 0.2, "unpaired_electrons": 0}, {"uncorrected_energy_over_this_in_hse06_ev": 1.03, "unpaired_electrons": 2, "carriers": "some trapped elsewhere in the film"}], "unpaired_electrons_tried_in_either_method": [0, 2], "starts": {"HSE06": 3, "r²SCAN": 17}, "largest_force_ev_per_angstrom": 0.028, "relaxed_positions_of_atoms_that_moved_over_0.15_angstrom": {"Hf13": [2.91, 2.91, 0.12], "Hf16": [5.44, 2.03, 8.95], "Hf19": [5.26, 4.72, 1.22], "Hf21": [10.15, 4.51, 3.16], "Hf23": [2.3, 6.03, 10.83], "Hf24": [1.07, -0.19, 10.21], "Hf25": [4.43, 9.86, 9.69], "Hf30": [8.38, 5.51, 0.51], "Hf36": [10.76, 2.84, 10.76], "O39": [2.67, 10.61, 8.81], "O43": [6.32, 3.75, 8.24], "O47": [3.19, 4.65, 1.05], "O48": [9.87, 4.14, 1.22], "O52": [5.11, 0.45, 10.29], "O61": [5.15, 0.84, 7.27], "O63": [7.24, 8.38, 6.99], "O65": [1.35, 4.21, 10.24], "O67": [0.47, 6.62, 9.81], "O73": [1.52, 1.78, 9.91], "O75": [4.5, 6.4, -0.03], "O78": [3.8, 3.28, 9.0], "O79": [9.34, 4.35, 9.76], "O83": [4.97, 2.83, 0.15], "O85": [6.58, 6.63, 1.47], "O86": [0.95, 9.3, -0.37], "O92": [2.94, 0.77, 5.47], "O93": [1.91, 11.22, 1.06], "O100": [1.17, 2.63, 1.43], "O102": [6.63, 4.83, -0.29], "O104": [4.76, 9.46, 7.77], "O107": [1.59, 2.38, 7.25], "Si108": [2.18, 1.45, 2.19]}}, {"charge": "+1", "unpaired_electrons": 1, "carriers": "on or beside the defect", "formation_energy_in_r2scan_ev": 5.06, "correction_included_in_hse06_ev": 0.16, "bonds_of_the_added_Si": "O at 1.78, Hf at 2.66, Hf at 2.86 Å", "new_bonds_between_anions": ["O93–Si108 at 1.78 Å"], "atoms_with_most_spin": [{"atom": "Si108", "spin": 0.52}], "other_minima": [{"uncorrected_energy_over_this_in_hse06_ev": 0.09, "unpaired_electrons": 1}, {"uncorrected_energy_over_this_in_hse06_ev": 0.98, "unpaired_electrons": 1, "carriers": "some trapped elsewhere in the film"}], "unpaired_electrons_tried_in_either_method": [1, 3], "starts": {"HSE06": 3, "r²SCAN": 15}, "largest_force_ev_per_angstrom": 0.011, "relaxed_positions_of_atoms_that_moved_over_0.15_angstrom": {"Hf9": [0.71, 10.8, 4.2], "Hf13": [2.4, 3.14, 0.82], "Hf19": [5.11, 4.62, 1.25], "Hf23": [2.39, 6.32, 10.82], "Hf25": [4.27, 10.09, 9.98], "Hf28": [2.07, 2.66, 5.42], "O38": [9.97, 0.28, 3.47], "O41": [3.31, 8.46, 10.87], "O42": [2.85, 8.64, 6.17], "O47": [3.06, 4.99, 1.22], "O54": [2.2, 9.51, 3.67], "O64": [10.58, 9.08, 4.74], "O65": [1.24, 4.45, 10.32], "O67": [0.53, 6.95, 9.75], "O73": [1.53, 2.08, 10.2], "O75": [4.59, 6.35, -0.05], "O81": [5.24, 5.09, 3.2], "O83": [4.36, 2.72, 0.97], "O85": [6.62, 6.67, 1.45], "O86": [0.82, 9.63, -0.11], "O93": [2.83, 11.04, 0.76], "O95": [0.43, 1.46, 5.22], "O99": [10.27, 1.02, 0.26], "O100": [0.62, 3.53, 1.71], "O102": [6.48, 4.65, -0.3], "O104": [4.74, 9.8, 8.01], "Si108": [2.04, 0.86, 2.13]}}, {"charge": "0", "unpaired_electrons": 0, "carriers": "on or beside the defect", "lowest_of_the_charges_tried_at_fermi_levels": "above 3.87 eV and below 4.61 eV", "formation_energy_in_r2scan_ev": 7.99, "bonds_of_the_added_Si": "O at 1.89, Hf at 2.62, Hf at 2.84 Å", "new_bonds_between_anions": ["O93–Si108 at 1.89 Å"], "other_minima": [{"uncorrected_energy_over_this_in_hse06_ev": 0.91, "unpaired_electrons": 2}], "unpaired_electrons_tried_in_either_method": [0, 2], "starts": {"HSE06": 2, "r²SCAN": 17}, "largest_force_ev_per_angstrom": 0.033, "relaxed_positions_of_atoms_that_moved_over_0.15_angstrom": {"Hf9": [0.73, 10.83, 4.16], "Hf10": [2.06, 4.0, 8.48], "Hf13": [2.37, 3.12, 0.81], "Hf19": [5.09, 4.6, 1.25], "Hf23": [2.38, 6.32, 10.82], "Hf24": [1.15, 0.12, 10.44], "Hf25": [4.22, 10.1, 9.98], "Hf36": [10.51, 3.15, 10.71], "O41": [3.31, 8.42, 10.84], "O47": [3.05, 4.98, 1.22], "O54": [2.21, 9.54, 3.64], "O65": [1.2, 4.49, 10.33], "O67": [0.52, 6.97, 9.74], "O73": [1.55, 2.17, 10.08], "O75": [4.58, 6.34, -0.04], "O77": [9.99, 2.2, 8.91], "O83": [4.35, 2.71, 0.94], "O86": [0.82, 9.64, -0.15], "O93": [2.96, 11.0, 0.71], "O95": [0.41, 1.46, 5.22], "O99": [10.22, 1.11, 0.23], "O100": [0.6, 3.54, 1.7], "O102": [6.46, 4.64, -0.3], "O104": [4.73, 9.8, 7.99], "Si108": [1.94, 0.84, 2.04]}}, {"charge": "−1", "unpaired_electrons": 1, "carriers": "on or beside the defect", "lowest_of_the_charges_tried_at_fermi_levels": "above 4.61 eV and below 4.71 eV", "formation_energy_in_r2scan_ev": 11.73, "correction_included_in_hse06_ev": 0.01, "bonds_of_the_added_Si": "Hf at 2.55, Hf at 2.61, Hf at 2.77 Å", "atoms_with_most_spin": [{"atom": "Si108", "spin": 0.62}], "unpaired_electrons_tried_in_either_method": [1], "starts": {"HSE06": 1, "r²SCAN": 18}, "largest_force_ev_per_angstrom": 0.03, "relaxed_positions_of_atoms_that_moved_over_0.15_angstrom": {"Hf9": [0.64, 10.81, 4.21], "Hf13": [2.42, 2.96, 1.08], "Hf19": [5.1, 4.57, 1.22], "Hf23": [2.38, 6.27, 10.84], "Hf25": [4.19, 10.07, 9.93], "O38": [9.9, 0.25, 3.5], "O39": [2.54, 10.67, 8.74], "O41": [3.32, 8.35, 10.8], "O42": [2.82, 8.55, 6.1], "O47": [3.05, 4.89, 1.21], "O54": [2.13, 9.49, 3.62], "O61": [5.6, 1.0, 7.17], "O62": [8.09, 7.38, 4.68], "O64": [10.5, 9.05, 4.77], "O65": [1.23, 4.45, 10.17], "O75": [4.59, 6.28, -0.02], "O83": [4.41, 2.68, 0.84], "O86": [0.76, 9.6, -0.12], "O92": [3.17, 0.94, 5.99], "O93": [2.84, 10.94, 0.34], "O100": [0.61, 3.71, 1.68], "O101": [10.63, 9.28, 2.07], "O102": [6.49, 4.64, -0.31], "O104": [4.74, 9.81, 7.93], "Si108": [2.15, 1.22, 2.92]}}, {"charge": "−2", "unpaired_electrons": 0, "lowest_of_the_charges_tried_at_fermi_levels": "above 4.71 eV", "formation_energy_in_r2scan_ev": 15.64, "correction_included_in_hse06_ev": 0.2, "bonds_of_the_added_Si": "Hf at 2.52, Hf at 2.52, Hf at 2.66, Hf at 2.84 Å", "unpaired_electrons_tried_in_either_method": [0], "starts": {"HSE06": 1, "r²SCAN": 8}, "largest_force_ev_per_angstrom": 0.037, "relaxed_positions_of_atoms_that_moved_over_0.15_angstrom": {"Hf9": [0.74, 10.87, 4.26], "Hf13": [2.38, 2.88, 1.4], "Hf19": [5.06, 4.52, 1.25], "Hf20": [6.92, 6.46, 6.67], "Hf23": [2.39, 6.18, 10.83], "Hf25": [4.21, 10.09, 10.01], "Hf26": [6.97, 3.58, 3.85], "Hf28": [1.76, 2.63, 5.37], "Hf34": [4.84, 1.38, 5.06], "Hf36": [10.67, 3.24, 10.74], "O37": [4.87, 3.33, 4.76], "O39": [2.55, 10.72, 8.8], "O41": [3.31, 8.32, 10.8], "O44": [6.69, 6.56, 8.74], "O45": [6.94, 1.97, 5.01], "O47": [3.01, 4.82, 1.25], "O54": [2.12, 9.52, 3.52], "O59": [5.34, 10.24, 1.16], "O61": [5.71, 1.03, 7.1], "O63": [6.98, 8.4, 7.11], "O64": [10.58, 9.08, 4.78], "O65": [1.29, 4.42, 10.11], "O69": [4.84, 10.24, 5.19], "O72": [0.55, 5.03, 7.41], "O73": [1.42, 1.95, 10.79], "O75": [4.57, 6.24, 0.01], "O79": [9.5, 4.56, 9.58], "O80": [0.6, 4.1, 4.59], "O83": [4.34, 2.64, 0.89], "O84": [7.53, 1.92, 9.26], "O86": [0.77, 9.51, -0.19], "O87": [7.4, 10.63, 5.08], "O88": [6.72, 5.15, 5.1], "O90": [2.71, 4.4, 6.19], "O92": [3.26, 1.24, 6.35], "O93": [2.75, 10.9, 0.43], "O96": [3.13, 5.85, 8.89], "O98": [5.04, 5.66, 7.05], "O99": [10.27, 0.7, 0.37], "O100": [0.56, 3.78, 1.73], "O102": [6.48, 4.63, -0.26], "O104": [4.75, 9.91, 7.99], "O107": [1.36, 2.41, 7.57], "Si108": [2.56, 1.32, 3.37]}}]}